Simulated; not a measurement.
{"formula": "CsNa3P4O12·4H2O", "space_group": "Imm2", "property": "phonon spectrum", "method": {"name": "harmonic phonons by finite displacements in r²SCAN", "program": "The DFT code for the forces and phonopy 4.13 for the interpolation, with our own scripts for the force constants and sums", "known_error": "In our tests of r²SCAN on insulators without moments, the highest optical frequency at Γ, without any longitudinal shift, was typically 1.3% from the measured one (91 crystals) and the entropy at 298 K 1.2% (62), with nine in ten within about 6 and 4%, but one soft polar mode was 30% too low."}, "notes": ["The force constants are from frozen waves at 5 distinct wavevectors, on a superlattice that is at least 13 Å across.", "The LO–TO splitting is from Born charges and ε∞ found by perturbation theory with r²SCAN.", "The optical frequencies at Γ are without the shift of the longitudinal modes.", "The sums over the modes are given whether or not the crystal survives to each temperature, and leave out anharmonicity and thermal expansion.", "An instability between the calculated wavevectors could be missed, as could a weak one to a uniform strain.", "The Debye temperature is that of a Debye spectrum with the same mean frequency, and can lie far from the usual one, which rests on the sound waves.", "The dispersion's lines are in the reciprocal axes of the conventional cell, and run from Γ up to the wave that doubles the primitive cell. A point with * is interpolated, which is least sure for the lowest branches, and can make a real mode imaginary. At ζ = 0 the longitudinal modes have their shift for that direction. Only the lowest and the highest modes are listed, and … stands for the rest.", "Wavevectors q are in the reciprocal axes of the conventional cell. After ≡ comes the shortest equivalent one.", "The remaining notes are on the crystal's structure and ground state.", "The gap in r²SCAN is typically 20 to 30% too narrow, by our tests."], "structure": {"cell": {"a": 7.765, "b": 14.376, "c": 6.949}, "sites": [["Cs", "2a", 0, 0, -0.0099], ["Na", "2b", 0, 0.5, 0.3217], ["Na", "4d", 0, 0.2795, 0.2729], ["H", "8e", 0.0993, 0.2444, 0.9038], ["H", "8e", 0.0989, 0.3598, 0.6557], ["P", "8e", 0.1952, 0.1018, 0.5039], ["O", "4c", 0.2016, 0, 0.4043], ["O", "4d", 0, 0.1066, 0.5802], ["O", "4d", 0, 0.2147, 0.9626], ["O", "4d", 0, 0.3696, 0.5718], ["O", "8e", 0.1962, 0.3953, 0.1789], ["O", "8e", 0.2215, 0.169, 0.3429]], "relaxed_in": "r²SCAN", "starting_structure": "a measured one from the Crystallography Open Database"}, "values": {"has_imaginary_modes": false, "highest_frequency_cm-1": 3673, "optical_frequencies_at_gamma_cm-1": [33, 51, 70, 72, 72, 84, 106, 107, 122, 127, 129, 132, 134, 136, 148, 150, 150, 154, 169, 173, 177, 192, 195, 198, 198, 201, 214, 216, 217, 228, 235, 235, 263, 264, 282, 299, 308, 336, 355, 357, 357, 369, 369, 404, 446, 447, 472, 481, 483, 493, 533, 538, 542, 558, 572, 576, 599, 604, 619, 625, 630, 658, 669, 686, 696, 696, 707, 717, 809, 870, 958, 1006, 1023, 1072, 1101, 1104, 1154, 1256, 1275, 1282, 1291, 1642, 1660, 1706, 1716, 3548, 3551, 3589, 3589, 3590, 3597, 3648, 3649], "highest_longitudinal_frequency_at_gamma_cm-1": 3673, "frequencies_at_zone_boundary_cm-1": {"q = (0, 1/2, 1/2)": [25, 41, 47, 54, 59, 69, 73, 74, 88, 106, 108, 120, 124, 127, 136, 137, 139, 141, 149, 158, 163, 167, 169, 177, 180, 193, 194, 206, 208, 213, 213, 219, 224, 226, 240, 269, 270, 282, 300, 304, 339, 352, 354, 357, 370, 373, 405, 448, 449, 461, 488, 496, 507, 513, 538, 545, 558, 582, 592, 594, 602, 622, 622, 625, 664, 672, 673, 686, 700, 719, 739, 812, 869, 966, 1009, 1021, 1068, 1102, 1106, 1152, 1260, 1273, 1287, 1322, 1652, 1654, 1711, 1713, 3549, 3557, 3588, 3589, 3593, 3595, 3648, 3649], "q = (0, 0, 1) ≡ (0, 1, 0)": [29, 31, 44, 51, 54, 55, 80, 85, 89, 89, 111, 114, 121, 132, 138, 141, 143, 144, 146, 157, 160, 162, 175, 180, 184, 189, 194, 195, 197, 215, 215, 218, 226, 226, 245, 263, 268, 285, 301, 302, 350, 351, 351, 357, 370, 376, 405, 451, 454, 454, 488, 501, 520, 525, 543, 543, 558, 576, 594, 597, 606, 610, 623, 628, 658, 663, 667, 682, 720, 738, 755, 799, 869, 1001, 1013, 1019, 1065, 1103, 1123, 1156, 1262, 1269, 1274, 1305, 1641, 1663, 1707, 1715, 3546, 3553, 3588, 3588, 3590, 3605, 3646, 3652], "q = (1/2, 0, 1/2)": [31, 37, 49, 59, 68, 81, 83, 86, 98, 103, 110, 115, 118, 122, 127, 141, 143, 149, 150, 152, 159, 165, 173, 178, 182, 184, 193, 199, 206, 211, 216, 217, 220, 238, 240, 267, 268, 286, 296, 313, 329, 345, 349, 358, 362, 380, 408, 444, 458, 470, 495, 506, 515, 518, 538, 544, 564, 584, 587, 593, 610, 611, 616, 626, 656, 661, 688, 689, 700, 718, 744, 801, 870, 954, 1028, 1034, 1081, 1101, 1106, 1150, 1269, 1277, 1288, 1303, 1651, 1652, 1710, 1711, 3548, 3554, 3589, 3590, 3592, 3593, 3652, 3658], "q = (1/2, 1/2, 0)": [33, 44, 46, 57, 72, 78, 80, 90, 91, 105, 115, 115, 119, 122, 129, 135, 138, 140, 149, 157, 158, 167, 169, 184, 186, 188, 196, 203, 204, 206, 214, 220, 221, 235, 239, 262, 264, 286, 302, 313, 333, 345, 348, 358, 362, 379, 408, 443, 461, 481, 486, 513, 518, 520, 538, 543, 565, 579, 582, 591, 611, 615, 616, 628, 655, 667, 680, 692, 711, 715, 749, 792, 870, 957, 1031, 1054, 1094, 1100, 1112, 1153, 1266, 1269, 1281, 1292, 1650, 1651, 1710, 1711, 3546, 3552, 3588, 3588, 3593, 3597, 3653, 3665]}, "dispersion_cm-1": {"(ζ, 0, 0)": {"ζ = 0": [0, 0, 0, 38, 51, 71, 72, 72, 84, 106, 107, 122, 127, 129, 132, 135, 136, "…", 3590, 3594, 3597, 3649, 3673], "ζ = 1/2*": [34, 42, 46, 58, 73, 76, 82, 88, 99, 105, 112, 112, 119, 121, 128, 135, "…", 3589, 3593, 3597, 3653, 3666], "ζ = 1": [29, 31, 44, 51, 54, 55, 80, 85, 89, 89, 111, 114, 121, 132, 138, "…", 3588, 3589, 3605, 3646, 3652]}, "(0, ζ, 0)": {"ζ = 0": [0, 0, 0, 33, 59, 70, 72, 72, 84, 106, 107, 122, 127, 129, 132, 134, 136, "…", 3589, 3590, 3604, 3648, 3649], "ζ = 1/2*": [26, 27, 38, 48, 56, 65, 66, 74, 82, 103, 107, 119, 124, 130, 133, "…", 3589, 3589, 3605, 3646, 3651], "ζ = 1": [29, 31, 44, 51, 54, 55, 80, 85, 89, 89, 111, 114, 121, 132, 138, "…", 3588, 3589, 3605, 3646, 3652]}, "(0, 0, ζ)": {"ζ = 0": [0, 0, 0, 33, 51, 70, 72, 75, 84, 106, 107, 123, 127, 129, 132, 134, 139, "…", 3589, 3590, 3597, 3648, 3649], "ζ = 1/2*": [24, 33, 45, 54, 68, 70, 74, 78, 83, 99, 107, 117, 128, 129, 132, "…", 3589, 3592, 3596, 3647, 3650], "ζ = 1": [29, 31, 44, 51, 54, 55, 80, 85, 89, 89, 111, 114, 121, 132, 138, "…", 3588, 3589, 3605, 3646, 3652]}}, "density_of_states": {"bin_width_cm-1": 200, "percent_of_modes": [28, 19, 14, 12, 3, 6, 4, 0, 4, 0, 0, 0, 0, 0, 0, 0, 0, 6, 2]}, "mean_frequency_cm-1": 759, "mean_frequency_by_element_cm-1": {"Cs": 50, "Na": 192, "H": 1697, "P": 630, "O": 472}, "debye_temperature_of_the_mean_frequency_K": 1455, "widest_gap_cm-1": 1829, "branch_groups": [{"branches": 35, "range_cm-1": [0, 245], "kinetic_energy_percent": {"O": 58, "Na": 22}}, {"branches": 2, "range_cm-1": [262, 275], "kinetic_energy_percent": {"O": 50, "Na": 47}}, {"branches": 1, "range_cm-1": [282, 287], "kinetic_energy_percent": {"O": 94}}, {"branches": 2, "range_cm-1": [296, 313], "kinetic_energy_percent": {"O": 92}}, {"branches": 6, "range_cm-1": [329, 381], "kinetic_energy_percent": {"O": 84, "P": 13}}, {"branches": 1, "range_cm-1": [404, 408], "kinetic_energy_percent": {"O": 66, "P": 33}}, {"branches": 9, "range_cm-1": [443, 549], "kinetic_energy_percent": {"O": 54, "H": 28, "P": 18}}, {"branches": 1, "range_cm-1": [558, 565], "kinetic_energy_percent": {"O": 72, "P": 24}}, {"branches": 7, "range_cm-1": [572, 630], "kinetic_energy_percent": {"H": 69, "O": 23}}, {"branches": 7, "range_cm-1": [655, 755], "kinetic_energy_percent": {"H": 56, "O": 22, "P": 21}}, {"branches": 1, "range_cm-1": [789, 814], "kinetic_energy_percent": {"P": 57, "O": 31, "H": 12}}, {"branches": 1, "range_cm-1": [869, 870], "kinetic_energy_percent": {"O": 89, "P": 10}}, {"branches": 6, "range_cm-1": [954, 1126], "kinetic_energy_percent": {"O": 79, "P": 20}}, {"branches": 1, "range_cm-1": [1150, 1156], "kinetic_energy_percent": {"O": 68, "P": 31}}, {"branches": 4, "range_cm-1": [1256, 1331], "kinetic_energy_percent": {"O": 54, "P": 46}}, {"branches": 2, "range_cm-1": [1641, 1663], "kinetic_energy_percent": {"H": 93}}, {"branches": 2, "range_cm-1": [1706, 1717], "kinetic_energy_percent": {"H": 94}}, {"branches": 2, "range_cm-1": [3546, 3561], "kinetic_energy_percent": {"H": 96}}, {"branches": 4, "range_cm-1": [3588, 3605], "kinetic_energy_percent": {"H": 94}}, {"branches": 2, "range_cm-1": [3646, 3673], "kinetic_energy_percent": {"H": 93}}], "zero_point_energy_meV_per_atom": 141.1, "vibrational_free_energy_meV_per_atom": {"50 K": 141, "100 K": 139, "200 K": 130, "298 K": 115, "600 K": 39, "1000 K": -107}, "vibrational_entropy_J_per_K_mol_atoms": {"50 K": 1.9, "100 K": 5.5, "200 K": 12.1, "298 K": 17.5, "600 K": 29.7, "1000 K": 40.3}, "isochoric_heat_capacity_J_per_K_mol_atoms": {"50 K": 3.3, "100 K": 7.2, "200 K": 12.1, "298 K": 15.1, "600 K": 19.5, "1000 K": 21.7}, "isochoric_specific_heat_at_298_K_J_per_g_K": 0.819, "mean_on_site_force_constant_N_per_m": {"Cs": 27, "Na": 56, "H": 279, "P": 1034, "O": 424}, "rms_displacement_along_one_axis_at_298_K_Å": {"Cs": 0.19, "Na": 0.127, "H": 0.2, "P": 0.104, "O": 0.138}, "rms_displacement_along_one_axis_at_0_K_Å": {"Cs": 0.056, "Na": 0.067, "H": 0.148, "P": 0.046, "O": 0.07}, "rms_displacement_by_axis_at_298_K_Å": {"Cs": {"a": 0.246, "b": 0.176, "c": 0.129}, "Na": {"a": 0.122, "b": 0.119, "c": 0.139}, "H": {"a": 0.185, "b": 0.221, "c": 0.193}, "P": {"a": 0.09, "b": 0.102, "c": 0.119}, "O": {"a": 0.134, "b": 0.139, "c": 0.143}}}, "ground_state": {"method": "r²SCAN", "program": "dft", "energy_above_hull_meV_per_atom": 33, "magnetic_order": "none"}, "notes_on_the_results": {"notes": ["The zone's boundary is listed only where a wave doubles the cell. The softest mode there has 91% of its kinetic energy on Cs, and moves the atoms mostly along a. Cs moves furthest."]}, "run_times": {"this_property": ["r²SCAN single point (32 atoms, 4×4×4 k-mesh): 36 s on 4 vCPUs (AMD EPYC).", "r²SCAN single point, 233 runs: from 9 s (32 atoms, 4×4×4 k-mesh) to 53 s (64 atoms, 32 k-points) on 16 vCPUs (AMD EPYC), summing to 1.8 h.", "r²SCAN DFPT permittivity and Born charges with their ground state (32 atoms, 32 k-points, further k-points of its own for the field's response): 18 s on 16 vCPUs (AMD EPYC).", "phonopy, phonon spectrum and thermal properties from given force constants (32 atoms): 16 s on 4 vCPUs (AMD EPYC).", "phonopy, phonon density of states from given force constants (32 atoms): 8 s on 4 vCPUs (AMD EPYC).", "phonopy, phonon dispersion from given force constants (32 atoms): 2 s on 4 vCPUs (AMD EPYC).", "Together these used 29 vCPU-hours."]}}